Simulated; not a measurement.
{"formula": "Fr2PbBr2Cl2", "space_group": "I4/mmm", "property": "band gap under pressure", "method": {"name": "r²SCAN+rVV10, from cells of slightly less and more volume with the shape and atoms relaxed, at 0 K", "program": "dft", "known_error": "In our tests of r²SCAN on nine mostly stiff crystals without moments, the gap's dE/d ln V was on average 1.0 eV from the measured one and its dE/dP 7 meV per GPa, though a soft crystal's error per GPa can be many times that."}, "notes": ["The slopes leave out spin–orbit coupling, which can change them.", "The remaining notes are on the crystal's structure and ground state.", "Nearly all the compounds of Fr from which the hull is built are copies of like elements' compounds, so a missing competing phase is likelier than usual.", "Without spin–orbit coupling, the gap in r²SCAN+rVV10 of a halide of Tl or Pb is typically about 10% too narrow.", "With spin–orbit coupling a gap in r²SCAN+rVV10 is usually too narrow, so it needn't be nearer the real one than the gap without."], "structure": {"cell": {"a": 5.619, "c": 18.225}, "sites": [["Fr", "4e", 0, 0, 0.3634], ["Pb", "2a", 0, 0, 0], ["Br", "4e", 0, 0, 0.1646], ["Cl", "4c", 0, 0.5, 0]], "relaxed_in": "r²SCAN+rVV10", "starting_structure": "a guess, made by putting other elements into another crystal's structure, with its cell estimated from like compounds, by learned potentials and a fit to DFT's volumes"}, "values": {"gap_slope_with_pressure_meV_per_GPa": -125, "gap_slope_with_log_volume_eV": 2.37, "least_direct_gap_slope_with_log_volume_eV": 2.37, "hydrostatic_bulk_modulus_GPa": 18.9}, "ground_state": {"method": "r²SCAN+rVV10", "program": "dft", "energy_above_hull_meV_per_atom": 1, "band_gap_eV": 2.85, "band_gap_with_spin_orbit_eV": 1.95, "magnetic_order": "none"}, "notes_on_the_results": {"notes": ["With 2% less and more volume (steps of 0.02 in ln V), and the shape and atoms relaxed, the pressure changes by +0.40 and −0.36 GPa, which is a bulk modulus of 18.9 GPa. Each 1% of volume changes a by 0.30% and c by 0.40%.", "The r²SCAN+rVV10 gap changes by −49 meV when squeezed and by +46 meV when stretched, so dE/d ln V is 2.37 eV and dE/dP is −125.0 meV per GPa.", "The gap stays direct, so the least direct gap has nearly the same slope."]}, "run_times": {"this_property": ["r²SCAN+rVV10 relaxation in a fixed cell, 5 runs (7 atoms, 147 k-points): from 8 s (1 step) to 24 s (4 steps) on 16 vCPUs (AMD EPYC), summing to 65 s.", "r²SCAN+rVV10 single point with band energies, 3 runs (7 atoms, 32 k-points): from 16 s (bands at 22 k-points) to 18 s (bands at 33 k-points) on 4 vCPUs (AMD EPYC), summing to 52 s.", "Together these used 21 vCPU-minutes."]}}